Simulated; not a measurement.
{"formula": "HfAgIn", "space_group": "Pmmn", "property": "optical response and colour of a metal", "method": {"name": "r²SCAN", "program": "dft", "known_error": "In our tests on 21 metals, its reflectance near 633 nm missed the measured one by 4 percentage points in the median, but by 19 to 28 in copper, TiN and AuAl₂, and in an earlier test by 38 in VN."}, "notes": ["The spectrum is that of independent particles, without local fields or spin–orbit coupling. The free electrons' damping isn't calculated, but taken as 0.1 eV. The transitions between bands are smeared by 0.1 eV, and their lifetimes, which would smooth peaks and dips, are left out.", "A reflectance is a flat surface's at normal incidence, and the colour is that of its mirror reflection in daylight. They and ε are means over polarisations. The film is free-standing and has that mean ε, and the sunlight is AM1.5G. The sphere is far smaller than the wavelength, and a value for a range is a mean over photon energy.", "r²SCAN puts the filled d bands of Ag too high, so any transitions from them begin too low, in a true metal by some tenths of an eV.", "The lowest plasmon is taken as the first energy at which ε₁ rises through zero with an ε₂ under 2, or under 5 if that zero is sharp. The strongest peak of energy loss can lie far higher. Over 8 eV ε₁ often grazes zero, so the plasmon can be many eV wide, and another zero could have counted. Its energy hasn't been tested against measurement."], "structure": {"origin_choice": 2, "cell": {"a": 3.229, "b": 4.541, "c": 8.36}, "sites": [["Hf", "2a", 0.25, 0.25, 0.1017], ["Ag", "2b", 0.25, 0.75, 0.5536], ["In", "2a", 0.25, 0.25, 0.7454]], "relaxed_in": "r²SCAN", "starting_structure": "a calculated one from the Alexandria database"}, "values": {"unscreened_plasma_energy_of_free_electrons_eV": 4.28, "least_unscreened_plasma_energy_over_polarisations_eV": 3.57, "polarisation_of_plasmon_and_onset": "along a", "lowest_plasmon_eV": 13.24, "interband_onset_eV": null, "reflectance_percent": {"450 nm": 47, "550 nm": 51, "633 nm": 48, "650 nm": 48}, "permittivity_at_633_nm": {"ε1": 3.3, "ε2": 16}, "interband_ε2": {"0.5 eV": 40, "0.75 eV": 33, "1 eV": 26, "1.25 eV": 20, "1.5 eV": 17, "2 eV": 16, "3 eV": 14, "5 eV": 7.1}, "colour_CIELAB": {"L*": 76, "a*": -3, "b*": 3, "C*": 4}, "sunlight_absorbed_by_an_opaque_piece_percent": 45, "daylight_through_a_10_nm_film_percent": 27, "width_of_hyperbolic_range_eV": 0.0, "absorption_of_a_small_sphere_in_water_um2_per_um3": {"400 to 700 nm": 16, "700 to 1350 nm": 7.0}, "mean_interband_ε2_from_800_to_2500_nm": 26}, "ground_state": {"method": "r²SCAN", "program": "dft", "energy_above_hull_meV_per_atom": 42, "magnetic_order": "none"}, "notes_on_the_results": {"notes": ["The free electrons' plasma energy is 4.28 eV (4.6 along a, 4.6 along b and 3.6 along c). The plasmon is given for light polarised along a, where the crystal conducts best. That polarisation's ε₁ first rises through zero at 1.84 eV, but with an ε₂ of 16 that is too damped to count as a plasmon. The lowest zero that is sharp, or has little loss, is the plasmon at 13.24 eV.", "For light polarised along a, the ε₂ of the transitions between bands is already over 1 at 0.3 eV, the lowest energy that is looked at, so no onset is given. A clear window, in which it stays under 1 just above the plasmon, is looked for only where the plasmon lies under 5 eV.", "At 633 nm, depending on the polarisation, it reflects 49% along a, 48% along b and 45% along c, a contrast of 5 points by the unrounded values.", "The absorption of a small sphere of it in water has no strong, clear peak between 0.5 and 5 eV, but rises to 75 μm² per μm³ by 5 eV. The sphere's plasmon needs ε₁ near −3.5 and a small ε₂.", "From 2.13 eV to 2.86 eV, ε₁ is negative for one polarisation and positive for another, and that is the widest of several such stretches. But to count as hyperbolic it has to be larger in size than ε₂ in both, and no such range is 0.05 eV wide. Within that stretch it comes nearest at 2.53 eV, where ε is −4.1 + 11i along a, 4.4 + 12i along b and 5.4 + 18i along c."]}, "run_times": {"this_property": ["r²SCAN single point with independent-particle optics (6 atoms, 504 k-points, 252-point k-mesh for the optics, 106 bands, k·p interpolation between the k-points): 1.8 min on 4 vCPUs (Intel Xeon)."]}}